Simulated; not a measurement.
{"formula": "PtS", "space_group": "P4_2/m", "property": "a calculation that gave no result", "of": {"calculation": "the study of a defect in DD-RSH-CAM", "settings": {"put": "Er", "on": "Pt"}}, "method": {"name": "the study of a defect in DD-RSH-CAM, for the crystal as relaxed in r²SCAN", "program": "VASP 6.6.1"}, "notes": ["Those differ slightly, which adds to the error of any difference between the runs, and can by itself fail a check.", "The remaining notes are on the crystal's structure and ground state.", "A real form can lie above another if it is made at high pressure or temperature. DFT can also misrank two forms, as r²SCAN puts rutile above anatase, and hcp Co above bcc."], "caution": "The crystal's structure or ground state is in some doubt; see the notes after the results.", "structure": {"cell": {"a": 6.45, "c": 6.616}, "sites": [["Pt", "2c", 0, 0.5, 0], ["Pt", "2e", 0, 0, 0.25], ["Pt", "4j", 0.4709, 0.2556, 0], ["S", "8k", 0.1937, 0.3072, 0.2269]], "relaxed_in": "r²SCAN", "starting_structure": "a calculated one from the Materials Project"}, "ground_state": {"method": "r²SCAN", "program": "our DFT code", "energy_above_hull_meV_per_atom": 36, "magnetic_order": "none"}, "notes_on_the_results": {"notes": ["Not enough of the hybrid's runs finished soundly to give an energy.", "The remaining notes are on the crystal's structure and ground state.", "The crystal lies 36 meV per atom above another structure of this formula, a measured one (COD 1011334) in space group P4_2/mmc.", "In r²SCAN, a gap as narrow as this crystal's is often half the real one, or less."]}, "run_times": {"this_calculation": ["Our DFT code, r²SCAN DFPT permittivity and Born charges with their ground state (16 atoms, 128 k-points, further k-points of its own for the field's response): 70 s on 16 vCPUs (AMD EPYC).", "Our DFT code, RPA@r²SCAN dielectric matrix at one q-point with its ground state (16 atoms, 2 k-points, 1,148 empty bands, 150 eV screening cutoff): 28 s on 16 vCPUs (AMD EPYC).", "Our DFT code, DD-RSH-CAM single point (16 atoms, 54 k-points): 71 s on 16 vCPUs (AMD EPYC).", "Our DFT code, DD-RSH-CAM's screened stand-in single point with band energies (16 atoms, 54 k-points, bands at 5 k-points): 2.0 min on 16 vCPUs (AMD EPYC).", "Our DFT code, r²SCAN single point (16 atoms, 36 k-points): 6 s on 4 vCPUs (AMD EPYC).", "Our DFT code, HSE06 single point with band energies (16 atoms, 54 k-points, bands at 5 k-points): 1.7 min on 16 vCPUs (AMD EPYC).", "Our DFT code, r²SCAN single point with band energies (16 atoms, 5×5×5 k-mesh, bands at 4 k-points): 14 s on 4 vCPUs (AMD EPYC).", "Our DFT code, r²SCAN DFPT permittivity and Born charges with their ground state (16 atoms, 32 k-points): 2.5 min on 16 vCPUs (AMD EPYC).", "Our DFT code, r²SCAN DFPT Γ-point phonons with their ground state (16 atoms, 32 k-points): 10 min on 16 vCPUs (AMD EPYC).", "pydefect, finite-size charge corrections, 7 runs: 1 to 3 s each on 4 vCPUs, summing to 13 s."]}}